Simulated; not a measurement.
{"material": "amorphous Sn₅₇Al₃₅Zn₈ oxide", "nominal_atomic_percent": {"Al": 12.75, "O": 63.57, "Sn": 20.77, "Zn": 2.91}, "how_its_cells_were_made": "The learned potential PET-MAD-S 1.6 cooled 6 melts of about 99 atoms (starting temperature 3400 to 3600 K) at 75 to 78 K/ps, with its pressure corrected to DFT's, to 45% of their starting temperature, and then to 300 K in a few ps. VASP, in r²SCAN+rVV10 without spin, then relaxed each glass's atoms and volume at 0 K. Springs kept the hot anions from pairing. So fast a quench leaves more disorder than a real glass has, and the composition may really crystallise or unmix.", "cell": "Number 2 of 6. One cell's values scatter about the glass's.", "atoms_in_the_cell": {"Al": 12, "O": 61, "Sn": 20, "Zn": 3}, "structure": {"method": "A learned potential's quench, last relaxed in r²SCAN+rVV10 by our DFT code.", "cubic_cell_side_angstrom": 10.348, "positions_angstrom": {"Al": [[3.19, 0.22, 4.94], [1.37, 8.1, 5.21], [7.84, 3.62, 3.39], [8.24, 0.78, 1.69], [3.37, 9.18, 7.49], [6.1, 6.52, 3.16], [0.3, 2.93, 2.22], [9.79, 8.85, 0.12], [3.14, 6.16, 3.19], [7.8, 2.45, 6.26], [5.47, 4.84, 7.73], [6.87, 8.46, 1.26]], "O": [[1.35, 1.5, 6.26], [7.99, 3.91, 5.18], [9.93, 1.01, 2.46], [4.68, 5.63, 9.13], [6.59, 6.6, 4.94], [0.43, 7.47, 9.72], [4.19, 7.68, 6.83], [7.5, 1.89, 3.04], [1.43, 4.37, 1.82], [9.09, 3.73, 2.15], [4.46, 10.28, 6.51], [4.52, 9.74, 4.07], [1.91, 5.09, 9.08], [1.68, 6.91, 3.97], [2.73, 4.49, 4.16], [6.51, 8.77, 7.16], [3.37, 9.9, 1.03], [10.26, 9.01, 4.56], [9.74, 6.37, 1.67], [9.45, 5.73, 7.5], [4.49, 7.01, 3.95], [7.36, 1.01, 7.52], [8.86, 2.99, 7.72], [6.31, 10.33, 1.79], [6.88, 4.05, 10.29], [6.97, 5.01, 2.65], [0.51, 10.27, 10.1], [8.78, 7.83, 6.31], [7.56, 7.71, 2.8], [5.71, 1.32, 9.4], [5.41, 7.43, 1.67], [1.4, 7.16, 6.81], [6.15, 1.96, 5.49], [2.64, 6.84, 1.39], [7.0, 9.6, 4.78], [4.03, 4.93, 6.65], [1.19, 4.37, 6.48], [9.5, 6.04, 4.39], [5.71, 8.78, 9.96], [8.52, 1.67, 0.23], [2.35, 9.33, 5.93], [0.42, 8.65, 1.75], [8.42, 9.41, 1.08], [1.89, 0.15, 3.66], [4.76, 1.89, 2.56], [0.5, 2.94, 4.0], [4.25, 4.95, 2.22], [8.63, 8.55, 8.95], [8.86, 1.13, 5.49], [3.63, 2.6, 7.64], [3.49, 1.98, 4.7], [10.17, 9.73, 7.33], [1.01, 2.53, 8.98], [3.06, 7.95, 8.98], [2.86, 0.13, 8.55], [6.3, 3.29, 7.65], [3.96, 2.9, 0.44], [1.81, 2.0, 1.67], [7.43, 6.85, 0.18], [9.82, 4.72, 10.03], [6.82, 5.96, 7.54]], "Sn": [[5.98, 0.79, 3.83], [0.09, 4.14, 8.18], [8.19, 9.76, 6.46], [3.22, 3.24, 2.55], [9.55, 7.7, 3.16], [1.04, 0.71, 8.21], [5.42, 8.28, 5.35], [0.26, 0.99, 4.56], [1.02, 5.89, 0.54], [4.8, 0.99, 0.77], [7.5, 2.45, 9.19], [6.84, 7.61, 8.74], [8.25, 5.17, 0.94], [3.96, 8.01, 0.42], [2.76, 3.3, 5.94], [3.04, 6.28, 7.81], [1.38, 0.04, 1.66], [8.16, 5.9, 5.9], [5.27, 1.48, 7.35], [10.09, 7.65, 7.84]], "Zn": [[2.8, 3.14, 9.34], [0.74, 4.93, 4.51], [5.08, 4.65, 0.5]]}}, "density": {"method": "The volume that VASP's r²SCAN+rVV10 gave after the learned potential's quench.", "known_error": "It was 4% from the measured density (root mean square) in 45 oxide glasses and dense films.", "g_per_cm3": 5.8}, "thermal_conductivity": {"method": "Calculated by the harmonic theory of Allen and Feldman, in r²SCAN+rVV10 without spin, by our plane-wave PAW DFT code. That relaxed the cell's atoms again at its volume, to 0.003 eV/Å, and found its force constants by perturbation theory, at 500 eV and Γ. They were interpolated to 4×4×4 wavevectors, with the long-ranged forces of the Born charges. A mode's diffusivity sums its couplings to the others by the heat flux, and we gave that sum's delta function a Gaussian's standard deviation of 1.3 meV, which is four spacings of the lower half of the modes. The modes have Bose–Einstein statistics, and the structure is frozen at every temperature. Anharmonicity, the long free paths of sound waves, any electrons' heat and a film's interfaces are left out.", "known_error": "It usually reads low, and it failed its check on films. For about 55 bulk oxide glasses at room temperature, it gave a median 0.8 of the measured value, and 0.65 to 1.1 for eight in ten. About a quarter of those were measured as diffusivities, which we multiplied by our own heat capacities. For 19 oxide and nitride films the median was 0.8 too, but that range was 0.5 to 1.6, and it predicted the changes between one laboratory's films no better than assuming none. In–Zn and In–Ga–Zn oxides read 0.45 to 0.75, and no oxide of Hf or Zr could be checked. Other temperatures are nearly unchecked, and the cold values can be much lower still, as Si₃N₄'s was at 100 K.", "at_300_k_w_per_m_k": 0.951, "along_x_y_and_z_at_300_k_w_per_m_k": [0.964, 0.958, 0.932], "by_temperature_w_per_m_k": {"100 K": 0.453, "150 K": 0.639, "200 K": 0.777, "250 K": 0.878, "300 K": 0.951, "400 K": 1.04, "500 K": 1.1, "600 K": 1.13}}, "dielectric_response": {"method": "Perturbation theory in r²SCAN+rVV10 by our DFT code, on a shifted 2×2×2 mesh, with the ions' part from the harmonic modes at Γ. One soft mode can dominate that part in a cell.", "known_error": "These weren't themselves checked against measurements. In 356 oxide cells both constants were a median 2% above those of a method in VASP, whose static constant erred by about 25% against measured oxides. That one was 1.6 to 1.8 times too high for five of nine films with much La or Zr, and only 0.4 to 0.6 of the four highest measured constants, those of Nb₂O₅, SrTa₂O₆, LaLuO₃ and a bismuth borate.", "electronic_dielectric_constant": 3.9, "static_dielectric_constant": 14.3, "mean_born_charges_e": {"Al": 2.97, "O": -2.04, "Sn": 4.11, "Zn": 2.2}}, "run_times": ["r²SCAN+rVV10 relaxation, perturbation theory with a field and Allen–Feldman sums in our DFT code (96 atoms): 440 s on 16 vCPUs (AMD EPYC)."]}